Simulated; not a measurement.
{"formula": "SrB2S4", "space_group": "P2_1/c", "property": "point defect", "of": {"defect": "Li on Sr's site"}, "method": {"name": "DD-RSH-CAM supercell at one k-point, with the atoms held where r²SCAN left them after a search in PBEsol, and corrected for its size", "program": "VASP 6.6.1, with our DFT code for the band gap and the permittivities, and pydefect 0.10.1 for the correction", "known_error": "Four deep acceptors' levels were 0.4 to 1.2 eV deeper than measured."}, "notes": ["Charges from +1 to −1 were calculated, in a supercell of 84 atoms whose images lie 10.3 Å apart. There, at one mean-value k-point, away from Γ, VASP relaxed nine defect structures with PBEsol, and then, with r²SCAN, the best at each charge that the defect held. A relaxation stops, often at its first step in the second functional, once it is predicted to gain under 4 meV more in the first or 8 meV in the second, and that gain is counted. One that runs out of steps may have up to 50 meV left. The size correction (after Kumagai and Oba) uses a static permittivity of 8.4 to 10.9 by axis.", "Only the nearest neighbours are listed, so longer bonds may be left out.", "The remaining notes are on the crystal's structure and ground state.", "The gap in r²SCAN is typically 20 to 30% too narrow, by our tests."], "values": {"host_band_gap_eV": 4.49, "stable_charges": [0, -1], "further_charges_may_be_stable": true, "transition_levels": [{"charges": "0/-1", "above_valence_band_eV": 0.59, "below_conduction_band_eV": 3.9}]}, "structure": {"cell": {"a": 6.512, "b": 14.204, "c": 6.12, "beta": 109.98}, "sites": [["Sr", "4e", 0.1889, 0.1032, 0.3043], ["B", "4e", 0.2709, 0.7278, 0.8202], ["B", "4e", 0.4657, 0.5839, 0.5689], ["S", "4e", 0.0857, 0.7389, 0.0062], ["S", "4e", 0.2673, 0.0075, 0.8563], ["S", "4e", 0.3708, 0.5998, 0.8301], ["S", "4e", 0.4724, 0.1957, 0.0609]], "relaxed_in": "r²SCAN", "starting_structure": "a measured one from the Crystallography Open Database"}, "ground_state": {"method": "r²SCAN", "program": "our DFT code", "energy_above_hull_meV_per_atom": 0, "magnetic_order": "none"}, "notes_on_the_results": {"notes": ["VASP then ran DD-RSH-CAM on three of the defect's structures and on the perfect cell, with the atoms held. Those are the states that were stable in r²SCAN or might become so, and the hybrid hasn't tested any other charge. The valence-band top is the perfect cell's highest level, moved by r²SCAN's step from its k-point to the true top, and the gap of 4.5 eV is DD-RSH-CAM's by our DFT code. DD-RSH-CAM's share of exact exchange falls from 100% at short range to 21% at long range, which is the inverse of the crystal's electronic permittivity, and is half way between at 0.4 Å.", "As the Fermi level rises through the gap, the defect's charge goes from 0 to −1. (0/−1) lies 0.59 eV above the valence-band top and 3.90 eV below the conduction-band bottom. No positive state was found to be stable in the gap (but no starting structure put a second hole into the first one's distortion).", "Counting from the valence-band top, the study from r²SCAN's energies, in HSE06's gap of 3.8 eV, has (0/−1) at 0.53 eV. That puts (0/−1) 3.30 eV below HSE06's conduction-band bottom. That study's energy at a charge of 0 isn't plain r²SCAN's, whose self-interaction tends to spread a carrier. The trapped hole's energy is taken from its orbital, as calculated in the same structure without that carrier.", "At a charge of −1, it has 5 S at 2.48 to 2.89 Å, where Sr had 9 S at 2.97 to 3.51 Å (of which 4 S are now 3.84 to 4.18 Å away), and lies 1.1 Å off the site. At a charge of 0, with one unpaired electron and 71% of the atoms' spin on two S, it has 5 S at 2.48 to 2.86 Å, where Sr had 9 S at 2.97 to 3.51 Å (of which 4 S are now 3.89 to 4.22 Å away), and lies 1.2 Å off the site.", "With self-interaction taken out, the study in r²SCAN traps a hole 0.53 eV from the valence-band top, at a charge of 0. Methods can differ by half an eV or more on such a carrier, even on one structure."]}, "run_times": {"this_property": ["Our DFT code, r²SCAN DFPT permittivity and Born charges with their ground state (28 atoms, 20 k-points, 80-point k-mesh for the density and further k-points of its own for the field's response): 1.7 min on 16 vCPUs (AMD EPYC).", "Our DFT code, RPA@r²SCAN dielectric matrix at one q-point with its ground state (28 atoms, 3 k-points, 2,219 empty bands, 100 eV screening cutoff): 81 s on 16 vCPUs (AMD EPYC).", "Our DFT code, DD-RSH-CAM single point (28 atoms, 12 k-points): 77 s on 16 vCPUs (Intel Xeon 6975P-C).", "Our DFT code, DD-RSH-CAM's screened stand-in single point with band energies (28 atoms, 12 k-points, bands at 1 k-point): 2.4 min on 16 vCPUs (AMD EPYC).", "Our DFT code, r²SCAN single point (28 atoms, 20 k-points): 17 s on 4 vCPUs (AMD EPYC).", "Our DFT code, HSE06 single point with band energies (28 atoms, 12 k-points, bands at 1 k-point): 1.8 min on 16 vCPUs (AMD EPYC).", "Our DFT code, r²SCAN single point with band energies (28 atoms, 40 k-points, bands at 4 k-points): 12 s on 16 vCPUs (AMD EPYC).", "Our DFT code, r²SCAN DFPT Γ-point phonons, permittivity and Born charges with their ground state (28 atoms, 20 k-points, 80-point k-mesh for the density and further k-points of its own for the field's response): 2.5 min on 16 vCPUs (AMD EPYC).", "pydefect, finite-size charge corrections, 20 runs: 2 to 6 s each on 4 vCPUs, summing to 76 s.", "Its runs, timed or not, include those on the perfect crystal, and the semilocal search for the defect's structures."]}}